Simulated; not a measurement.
{"material": "P6₃/mmc MnAs(10-10) on Aem2 Ta₃S₂(010)", "family": "joints between two conductors", "design": {"substrate": "Ta3S2", "film": "MnAs", "fit": 1}, "method": "One abrupt interface between two stoichiometric slabs in vacuum, at 0 K, with the film strained to the substrate. Indices are on the axes of each space group's standard setting. Each crystal was relaxed beforehand in r²SCAN+rVV10 in VASP. The learned potential PET-MAD ranked its faces and endings, and with D3 chose the arrangement, and but for magnetic metals and some other magnets set the film's thinning and inner displacements and each slab's far face, which DFT holds as they are. r²SCAN+rVV10 in our DFT code (PAW, 480 eV, dipole correction) relaxed up to 6 Å on each side of the interface, and the same atoms of each slab alone, for up to three pairs of endings. The values are those of the pair with the highest work of separation less the cost of its two cuts, which is the potential's less what the bare slabs gain in DFT.", "check_against_measurements": {"summary": "The works were compared with published values for 30 pairs. The 6 pairs of solid elements, whose values rest on estimated surface energies, were 0.27 J/m² off (root mean square), but the 24 of a metal on a carbide, nitride or boride, mostly measured as liquid drops and then raised by 28% (the median by which the solid metals' calculated surface energies exceed their liquids' measured surface tensions), were 1.3 J/m² too high on average, and their differences hardly beat predicting none (1.15 against 1.26 J/m²). The work functions of 41 faces, nearly all of elements, were 0.31 eV off, and 0.11 eV too low on average. Works between other compounds, and the distance, are unchecked. About a fifth of the library was added after this comparison: most of its magnets, ordered alloys and semimetals, every crystal of over 24 atoms, and those with Pr, Nd or a noble gas.", "properties": {"work of separation": {"bar": "missed, with an error in a change of 1.18 J/m², against a bar of 0.45 and 1.44 for predicting no change", "least_change_taken_as_resolved": "1.45 J/m²"}, "contact potential": {"bar": "missed, with an error in a change of 0.41 eV, against a bar of 0.30 and 0.82 for predicting no change", "least_change_taken_as_resolved": "0.45 eV"}}}, "warnings": ["r²SCAN often makes a magnetic metal's moments too large, as it may MnAs's.", "Nothing tests how far the two crystals would react in time, or whether this interface could be grown. Other faces, endings or oxygen contents can give very different values."], "caution": "Some of these results are doubtful; see the notes after them.", "substrate": {"formula": "Ta3S2", "space_group": "Aem2", "lattice_lengths_A": [7.476, 17.226, 5.619], "face": "(010)", "cells_in_the_ending": 1, "outer_planes_before_relaxing": "S₂, Ta₂S₂ at 1.2 Å, Ta₂ at 2.2 Å", "on_the_relaxed_bare_face": "each element's outermost atom lies at a depth of 0.0 Å for S and 1.3 Å for Ta", "bare_work_function_eV": 4.93}, "film": {"formula": "MnAs", "space_group": "P6_3/mmc", "lattice_lengths_A": [3.736, 3.736, 5.686], "face": "(10-10)", "cells_in_the_ending": 1, "outer_planes_before_relaxing": "As, Mn₂ at 1.1 Å, As at 2.2 Å", "on_the_relaxed_bare_face": "each element's outermost atom lies at a depth of 0.0 Å for As and 1.1 Å for Mn", "note": "The lattice lengths are the unstrained crystal's, and the bare levels the strained film's.", "bare_work_function_eV": 4.89}, "fit": "2 cells of MnAs(10-10) on 1 of Ta₃S₂(010), with [0001] along [001], in 42.0 Å² and 72 atoms; the film is strained by +0.1% and −1.2% in the plane and +0.6% along its normal", "values": {"work_of_separation_J_per_m2": 0.5, "shortest_distance_across_A": 2.45, "contact_potential_eV": -0.04}, "standard_errors": {}, "definitions": {"work_of_separation_J_per_m2": "The energy to part the interface into two relaxed slabs, with the film still strained.", "shortest_distance_across_A": "The shortest distance between an atom of the substrate and one of the film.", "contact_potential_eV": "The film's work function less the substrate's, on the bare faces that join."}, "search": ["the learned potential PET-MAD, with D3's dispersion, relaxed 32 placings, and has a work of separation of 1.32 J/m² for this one", "Ta₃S₂ ends, before relaxing and in one cell of its face, in S₂, Ta₂S₂ at 1.2 Å, Ta₂ at 2.2 Å", "MnAs ends, before relaxing and in one cell of its face, in As, Mn₂ at 1.1 Å, As at 2.2 Å", "the potential has no spin, and was given V in place of Mn", "in the search, magnetic MnAs kept its bulk's structure throughout"], "other_endings": [], "bonding": "shortest distance across 2.45 Å (Mn–S, the film's atom first); contacts within 1.17 times their covalent radii and 0.7 Å of both atoms' shortest: Mn–S 4.8 per nm² at 2.45–2.47 Å, As–Ta 4.8 per nm² at 2.80–2.81 Å", "magnetism": ["bulk MnAs is ferromagnetic, with 3.8 µB on Mn and 3.6 µB for each formula unit, which came lowest from 6 collinear starts in VASP's r²SCAN before it was relaxed, by 61 meV for each magnetic atom; longer and non-collinear orders weren't tried, and the real crystal's may differ", "in our DFT code's spheres, which differ from VASP's, its magnetic atoms nearest the interface have 3.5 to 3.8 µB on Mn, against 3.8 µB on Mn at the bare face; inside the slab they have 3.6 to 3.7 µB on Mn", "with spins started as in the bulk, the joined cell has 58.3 µB, and its parts 58.6"], "moments_of_the_structures_atoms_bohr_magnetons": [-0.0, -0.0, -0.0, -0.0, -0.0, 0.0, -0.0, -0.0, 0.0, 0.0, -0.0, 0.0, 0.0, -0.0, 0.0, 0.0, 0.0, 0.0, 0.0, -0.0, 0.0, 0.0, 0.0, 0.0, 0.0, -0.0, 0.0, -0.0, 0.01, 0.01, -0.0, -0.01, 0.0, 0.01, -0.01, -0.0, 0.02, 0.02, -0.0, -0.0, -0.24, 3.84, 3.85, -0.16, -0.18, 3.65, 3.66, -0.18, -0.16, 3.65, 3.64, -0.17, -0.13, 3.47, 3.71, -0.13, -0.24, 3.84, 3.84, -0.16, -0.19, 3.66, 3.66, -0.17, -0.16, 3.68, 3.65, -0.17, -0.15, 3.75, 3.56, -0.22], "structure": {"cell_A": [[5.619, 0.0, 0.0], [0.0, 7.476, 0.0], [0.0, 0.0, 43.2]], "symbols": "S S Ta Ta S S Ta Ta Ta Ta Ta Ta Ta Ta S S Ta Ta S S S S Ta Ta S S Ta Ta Ta Ta Ta Ta Ta Ta S S Ta Ta S S As Mn Mn As As Mn Mn As As Mn Mn As As Mn Mn As As Mn Mn As As Mn Mn As As Mn Mn As As Mn Mn As", "substrate_atoms": 40, "positions_from_the_learned_potential_A": [[0.6, 6.31, 7.12], [3.41, 1.16, 7.12], [4.2, 6.74, 8.43], [1.39, 0.73, 8.43], [3.5, 4.42, 8.4], [0.7, 3.05, 8.41], [1.39, 5.37, 9.34], [4.2, 2.11, 9.34], [5.57, 7.44, 10.81], [2.76, 0.04, 10.81], [4.11, 4.89, 10.76], [1.3, 2.59, 10.76], [4.25, 2.1, 12.21], [1.44, 5.38, 12.21], [0.71, 3.11, 13.08], [3.52, 4.37, 13.08], [1.4, 0.78, 13.22], [4.21, 6.69, 13.22], [3.51, 1.29, 14.38], [0.7, 6.19, 14.38], [3.51, 6.19, 15.78], [0.7, 1.29, 15.78], [1.4, 6.69, 16.94], [4.21, 0.78, 16.94], [0.71, 4.37, 17.08], [3.52, 3.11, 17.08], [4.25, 5.38, 17.95], [1.44, 2.1, 17.95], [2.78, 7.42, 19.4], [5.59, 0.05, 19.39], [1.35, 4.93, 19.34], [4.13, 2.57, 19.38], [1.4, 2.12, 20.79], [4.28, 5.35, 20.83], [3.49, 3.07, 21.68], [0.83, 4.41, 21.58], [4.14, 0.71, 21.87], [1.35, 6.84, 21.89], [0.45, 1.62, 23.05], [4.94, 6.15, 23.14], [5.47, 5.78, 36.08], [4.06, 0.17, 35.0], [1.25, 0.17, 35.0], [2.66, 2.04, 33.91], [5.47, 0.17, 32.83], [4.06, 5.78, 31.74], [1.25, 5.78, 31.74], [2.66, 0.17, 30.66], [5.47, 5.78, 29.57], [4.06, 0.17, 28.49], [1.25, 0.17, 28.49], [2.66, 2.04, 27.4], [5.47, 0.17, 26.32], [4.06, 5.78, 25.23], [1.25, 5.78, 25.23], [2.66, 0.17, 24.15], [5.47, 2.04, 36.08], [4.06, 3.91, 35.0], [1.25, 3.91, 35.0], [2.66, 5.78, 33.91], [5.47, 3.91, 32.83], [4.06, 2.04, 31.74], [1.25, 2.04, 31.74], [2.66, 3.91, 30.66], [5.47, 2.04, 29.57], [4.06, 3.91, 28.49], [1.25, 3.91, 28.49], [2.66, 5.78, 27.4], [5.47, 3.91, 26.32], [4.06, 2.04, 25.23], [1.25, 2.04, 25.23], [2.66, 3.91, 24.15]], "relaxed_positions_A": [[0.6, 6.31, 7.12], [3.41, 1.16, 7.12], [4.2, 6.74, 8.43], [1.39, 0.73, 8.43], [3.5, 4.42, 8.4], [0.7, 3.05, 8.41], [1.39, 5.37, 9.34], [4.2, 2.11, 9.34], [5.57, 7.44, 10.81], [2.76, 0.04, 10.81], [4.11, 4.89, 10.76], [1.3, 2.59, 10.76], [4.25, 2.1, 12.21], [1.44, 5.38, 12.21], [0.71, 3.11, 13.08], [3.52, 4.37, 13.08], [1.4, 0.78, 13.22], [4.21, 6.69, 13.22], [3.51, 1.29, 14.38], [0.7, 6.19, 14.38], [3.51, 6.19, 15.78], [0.7, 1.29, 15.78], [1.4, 6.69, 16.94], [4.21, 0.78, 16.94], [0.71, 4.37, 17.08], [3.52, 3.11, 17.08], [4.25, 5.38, 17.95], [1.44, 2.1, 17.95], [2.8, 7.41, 19.41], [5.61, 0.05, 19.39], [1.32, 4.92, 19.36], [4.11, 2.56, 19.4], [1.44, 2.12, 20.81], [4.28, 5.35, 20.84], [3.5, 3.09, 21.73], [0.81, 4.38, 21.62], [4.17, 0.73, 21.85], [1.29, 6.82, 21.89], [0.53, 1.55, 23.01], [4.84, 6.15, 23.16], [5.39, 5.79, 36.16], [3.99, 0.18, 35.07], [1.18, 0.18, 35.07], [2.58, 2.05, 33.99], [5.39, 0.18, 32.9], [3.99, 5.79, 31.82], [1.18, 5.79, 31.82], [2.58, 0.18, 30.73], [5.39, 5.79, 29.65], [3.99, 0.19, 28.56], [1.17, 0.18, 28.56], [2.56, 2.05, 27.52], [5.39, 0.19, 26.38], [3.98, 5.75, 25.42], [1.21, 5.84, 25.29], [2.68, 0.16, 24.18], [5.39, 2.05, 36.16], [3.99, 3.92, 35.07], [1.18, 3.92, 35.07], [2.58, 5.79, 33.99], [5.39, 3.92, 32.9], [3.99, 2.05, 31.82], [1.18, 2.05, 31.82], [2.58, 3.92, 30.73], [5.39, 2.05, 29.65], [3.99, 3.92, 28.57], [1.17, 3.93, 28.58], [2.58, 5.79, 27.52], [5.44, 3.92, 26.35], [3.96, 2.07, 25.35], [1.21, 2.04, 25.34], [2.57, 3.94, 24.46]], "largest_force_eV_per_A": 0.056}, "notes_on_the_results": {"warnings": ["The joined cell has rearranged, moving an atom of S in Ta₃S₂ by 1.4 Å, and another search could end elsewhere."]}, "run_times": ["structure search with the learned potential PET-MAD and D3 (72 atoms): 144 s on 16 vCPUs (AMD EPYC).", "r²SCAN+rVV10 relaxation of a slab in our DFT code, 3 runs (32 to 72 atoms): 90 to 519 s each on 16 vCPUs (Intel Xeon).", "r²SCAN+rVV10 single point of a slab in our DFT code, 3 runs (32 to 72 atoms): 38 to 395 s each on 16 vCPUs (Intel Xeon)."]}